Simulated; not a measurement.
{"formula": "Zn2SeS", "space_group": "P3m1", "property": "band gap's change with temperature", "method": {"name": "the non-adiabatic theory of Allen, Heine and Cardona, with r²SCAN's electrons and harmonic phonons from displaced atoms in a supercell, and a learned potential's thermal expansion", "program": "VASP 6.6.1, with our DFT code for the Born charges, the electronic permittivity and the expansion's effect on the gap; UPET 0.3.1 for the learned potentials; phonopy 4.13.0 to test the phonons; and our own scripts for the force constants, the longest polar waves, Fröhlich's estimate and the expansion", "known_error": "In our tests on tetrahedral group IV, III–V and II–VI semiconductors, 12 slopes near 300 K were typically 12% off measurement, mostly too gentle, and 15 zero-point shifts 40% off (most against the values in Miglio et al., arXiv:2011.12765), mostly too large in size, but other crystals may err far more: in LiH the method missed nearly all of the gap's measured fall from 0 to 300 K."}, "notes": ["Each shift, and each change of the cell, is from the static crystal, whose atoms are at rest. A band edge's shift is positive upward in energy. The edges' wave vectors are the ground state's, and a real or warm crystal may order its valleys otherwise. Excitons, spin–orbit coupling and the phonons' anharmonicity are left out.", "The thermal expansion is by the quasi-harmonic approximation to first order, in the learned potential PET-OMAD, on a structure that the potential relaxed and DFT didn't. Its strains are put on the cell that is given, and DFT gives their effect on the gap.", "Such potentials' expansions are typically 10 to 20% off measurement, and sometimes far more, and they often err on which axis expands more.", "The phonons were calculated in one supercell, of 72 atoms and with one wave vector for its electrons, and interpolated to a mesh of 30×30×18, with a correction for longer polar waves.", "The interpolation has the atoms' dipoles but not their quadrupoles, which overstates the piezoelectric coupling to sound, and can steepen the gap's fall by a few hundredths of a meV/K.", "Fröhlich's binding, αħω, is what the field of the polar phonons alone would give a carrier at its band edge, and is only for comparison. Its mass is the square of the mean of √m over directions and over the edge's bands, a polar phonon's energy from the edge.", "The gap at 300 K is the ground state's gap plus the shift, so it has that gap's error.", "The remaining notes are on the crystal's structure and ground state.", "The gap in r²SCAN is typically 20 to 30% too narrow, by our tests."], "caution": "The crystal's structure or ground state is in some doubt; see the notes after the results.", "structure": {"cell": {"a": 3.903, "c": 6.411}, "sites": [["Zn", "1a", 0, 0, 0], ["Zn", "1b", "1/3", "2/3", 0.4775], ["Se", "1a", 0, 0, 0.6166], ["S", "1b", "1/3", "2/3", 0.1136]], "relaxed_in": "r²SCAN", "starting_structure": "a calculated one from the Open Quantum Materials Database"}, "values": {"slope_at_300_K_meV_per_K": -0.52, "zero_point_shift_meV": -100, "shift_at_300_K_meV": -207, "change_from_0_to_300_K_meV": -107, "band_gap_at_300_K_in_r²SCAN_eV": 1.88, "by_vibrations_at_a_fixed_lattice": {"slope_at_300_K_meV_per_K": -0.44, "zero_point_shift_meV": -81, "shift_at_300_K_meV": -174}, "by_thermal_expansion": {"slope_at_300_K_meV_per_K": -0.08, "zero_point_shift_meV": -19, "shift_at_300_K_meV": -32}, "valence_edge_at_a_fixed_lattice": {"at": "Γ", "slope_at_300_K_meV_per_K": 0.2, "zero_point_shift_meV": 43, "shift_at_300_K_meV": 86}, "conduction_edge_at_a_fixed_lattice": {"at": "Γ", "slope_at_300_K_meV_per_K": -0.23, "zero_point_shift_meV": -38, "shift_at_300_K_meV": -88}, "frohlich_coupling": {"hole": 0.97, "electron": 0.46}, "frohlich_binding_meV": {"hole": 35, "electron": 17}, "frohlich_mass_m_e": {"hole": 0.74, "electron": 0.17}, "mean_electronic_permittivity": 5.8, "mean_static_permittivity": 8.8, "mean_polar_phonon_meV": 37, "mean_phonon_meV": 23, "rms_displacement_along_one_axis_pm": {"S": {"0 K": 5.0, "300 K": 9.3}, "Zn": {"0 K": 4.8, "300 K": 10.7}, "Se": {"0 K": 4.1, "300 K": 9.5}}, "volume_change_in_a_learned_potential_percent": {"0 K": 0.5, "300 K": 0.87}, "axes_change_at_300_K_in_a_learned_potential_percent": {"a": 0.32, "c": 0.23}}, "ground_state": {"method": "r²SCAN", "program": "our DFT code", "energy_above_hull_meV_per_atom": 16, "band_gap_eV": 2.08, "magnetic_order": "none"}, "notes_on_the_results": {"notes": ["A second learned potential, PET-MAD, gives its own expansion, likewise of a structure that it relaxed, which moves the gap by −18 meV at 0 K and −33 meV at 300 K, with a slope of −0.088 meV/K.", "Halving that mesh moves the shifts at 0 and 300 K by 9 and 1 meV, and the slope by 0.04 meV/K.", "In VASP's runs for the vibrations, the gap between the wave vectors of the ground state's edges is 2.08 eV before any shift.", "The remaining notes are on the crystal's structure and ground state.", "Another structure of this formula, one from the Materials Project in space group P-4m2, lies 6 meV per atom below the crystal."]}, "run_times": {"this_property": ["Our DFT code, r²SCAN single point, 8 runs (4 atoms): from 7 s to 10 s (both of those: 450 k-points) on 4 vCPUs (AMD EPYC), summing to 67 s.", "Our DFT code, r²SCAN DFPT permittivity and Born charges with their ground state (4 atoms, 240 k-points, further k-points of its own for the field's response): 21 s on 4 vCPUs (AMD EPYC).", "The learned potential PET-OMAD, relaxation, and quasi-harmonic phonons in supercells (4-atom unit cell): 42 s on 4 vCPUs (AMD EPYC).", "Our DFT code, r²SCAN single point with band energies, 7 runs (4 atoms, 144 k-points): from 7 s (bands at 38 k-points) to 10 s (bands at 51 k-points) on 4 vCPUs (AMD EPYC), summing to 60 s.", "The learned potential PET-MAD, relaxation, and quasi-harmonic phonons in supercells (4-atom unit cell): 65 s on 4 vCPUs (Intel Xeon)."]}}